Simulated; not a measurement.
{"formula": "BaZrN2", "space_group": "P4/nmm", "property": "Seebeck coefficient against doping and temperature", "of": {"carriers": "holes"}, "method": {"name": "Boltzmann equation at a constant relaxation time, on HSE06's bands with spin–orbit coupling, as our own script fitted them to its levels and r²SCAN's", "program": "The DFT code and BoltzTraP2 26.3.1", "known_error": "In our only tests with gaps over 1 eV in r²SCAN, on three oxides and TiCoSb, whose gaps reach 2.2 eV, it fell short of all 14 measured coefficients, typically by a third. Our checks add no k-points between the lines that a note describes, so a value can occasionally be off by several times what they show, above all where many bands cross near an edge, as in a supercell."}, "notes": ["Each mass is that of one parabolic band with as many holes and the same conductivity or Seebeck coefficient.", "While one sign of carrier conducts, the coefficient depends on how the relaxation time changes with energy, and not on its length. The second set of values has scattering in proportion to the density of states, which in doped crystals missed measurements by more, nearly always falling short, and sometimes had the wrong sign.", "Doping only moves the Fermi level in the static crystal's bands, which is crude at 10²¹ per cm³. Phonon drag and polarons are left out, and whether the crystal can be so doped or so heated isn't calculated.", "The remaining notes are on the crystal's structure and ground state.", "The gap in r²SCAN is typically 20 to 30% too narrow, by our tests."], "caution": "Some of these results are doubtful; see the notes after them.", "structure": {"origin_choice": 2, "cell": {"a": 4.17, "c": 8.404}, "sites": [["Ba", "2c", 0.25, 0.25, 0.3481], ["Zr", "2c", 0.25, 0.25, 0.9124], ["N", "2a", 0.75, 0.25, 0], ["N", "2c", 0.25, 0.25, 0.6755]], "relaxed_in": "r²SCAN", "starting_structure": "a calculated one from the Materials Project"}, "values": {"net_doping_per_cm3": [1e+18, 1e+19, 1e+20, 1e+21], "seebeck_coefficient_microvolt_per_K": {"300 K": [484, 291, 142, 88], "600 K": [649, 453, 274, 144], "900 K": [742, 545, 353, 185]}, "seebeck_coefficient_with_scattering_by_density_of_states_microvolt_per_K": {"300 K": [414, 220, 62, 18], "600 K": [523, 326, 144, 52], "900 K": [606, 409, 220, 90]}, "seebeck_coefficient_by_axis_microvolt_per_K": {"a": {"300 K": [484, 291, 143, 89], "600 K": [651, 455, 276, 145], "900 K": [744, 546, 354, 185]}, "c": {"300 K": [483, 289, 123, null], "600 K": [607, 410, 228, null], "900 K": [704, 506, 316, null]}}, "conductivity_over_relaxation_time_1e18_per_ohm_m_s": {"300 K": [0.044, 0.44, 3.9, 33], "600 K": [0.037, 0.37, 3.6, 31], "900 K": [0.033, 0.33, 3.2, 30]}, "conductivity_over_relaxation_time_by_axis_1e18_per_ohm_m_s": {"a": {"300 K": [0.063, 0.62, 5.6, 47], "600 K": [0.053, 0.53, 5.1, 46], "900 K": [0.048, 0.48, 4.7, 44]}, "c": {"300 K": [0.0068, 0.068, 0.61, null], "600 K": [0.0048, 0.048, 0.43, null], "900 K": [0.0035, 0.035, 0.33, null]}}, "undoped_seebeck_coefficient_microvolt_per_K": {"900 K": -448}, "undoped_seebeck_coefficient_with_scattering_by_density_of_states_microvolt_per_K": {"900 K": -1004}, "undoped_seebeck_coefficient_by_axis_microvolt_per_K": {"a": {"900 K": -467}, "c": {"900 K": 1271}}, "undoped_conductivity_over_relaxation_time_1e18_per_ohm_m_s": {"900 K": 3.8e-05}, "undoped_conductivity_over_relaxation_time_by_axis_1e18_per_ohm_m_s": {"a": {"900 K": 5.6e-05}, "c": {"900 K": 1.2e-06}}, "undoped_carriers_of_each_sign_per_cm3": {"900 K": 340000000000000.0}, "fermi_level_below_the_valence_band_top_eV": {"300 K": [-0.08, -0.02, 0.07, 0.22], "600 K": [-0.23, -0.11, 0.02, 0.19], "900 K": [-0.42, -0.24, -0.06, 0.16]}, "conductivity_mass_in_electron_masses": {"300 K": [0.64, 0.65, 0.72, 0.87], "600 K": [0.76, 0.76, 0.79, 0.9], "900 K": [0.86, 0.86, 0.87, 0.94]}, "seebeck_mass_in_electron_masses": {"300 K": [0.93, 0.95, 1.2, 3.1], "600 K": [1.7, 1.7, 1.9, 2.9], "900 K": [2.3, 2.3, 2.4, 2.8]}, "highest_power_factor_over_relaxation_time_1e10_W_per_m_K2_s": {"300 K": 25, "600 K": 65, "900 K": 100}, "doping_at_that_power_factor_per_cm3": {"300 K": 1e+21, "600 K": 1e+21, "900 K": 1e+21}, "seebeck_coefficient_at_that_power_factor_microvolt_per_K": {"300 K": 88, "600 K": 144, "900 K": 185}, "with_a_coefficient_of_at_least_100_microvolt_per_K": {"highest_power_factor_over_relaxation_time_1e10_W_per_m_K2_s": {"300 K": 20}, "doping_at_that_power_factor_per_cm3": {"300 K": 6e+20}, "seebeck_coefficient_at_that_power_factor_microvolt_per_K": {"300 K": 101}}, "gap_of_these_bands_eV": 2.01}, "ground_state": {"method": "r²SCAN", "program": "dft", "energy_above_hull_meV_per_atom": 0, "magnetic_order": "none"}, "notes_on_the_results": {"notes": ["The bands are r²SCAN's, corrected by a fit to HSE06's own levels at 42 k-points. Near the edges the fit misses a point that is left out of it by about 3 meV, on average.", "The bands have a gap of 2.01 eV, against a gap of 1.41 eV in r²SCAN with spin–orbit coupling.", "Within 0.3 eV of their top, the valence bands have maxima at Z (one valley), at Z (one valley, 0.12 eV lower), at A (one valley, shared by 2 bands, 0.17 eV lower) and at Γ (one valley, 0.22 eV lower). Valleys with a barrier of under 15 meV between them count as one. Where two bands cross, the interpolation can make the crossing look like a valley.", "The sums count the calculated bands' states within 1.2 eV of the band edges, with BoltzTraP2's limit on the Fermi function's argument (fd._FD_XMAX) set to 60. For the second set, our script finds the mean squared velocity at each energy in bins of 0.005 meV, on up to eight randomly shifted k-meshes.", "BoltzTraP2 interpolated the bands from 335 k-points that symmetry leaves distinct, and misses further points near the edges by about 1 meV. The crystal's lattice planes lie up to 8.4 Å apart, so each k-point near a band edge was put on a line of 12 across the zone, at right angles to those planes. As a check, the sums were repeated with lines of half as many, and with a Fourier series that is smoother from one line to the next, each time with other random shifts. That changes the given tables of Seebeck coefficients and conductivities by 5% or less, with a coefficient's size taken as at least 86 μV/K and at most 500. Any that it changes by over 5%, or doesn't give, is null, as is an axis's coefficient wherever its conductivity is. So is any mass or power factor that rests on one, or itself changes by over 10%, or whose best doping isn't settled.", "The undoped values hang on the gap, and the coefficient above all on the assumption that electrons and holes have the same relaxation time. At 900 K they hold only for a perfect crystal, since a real one's defects can outnumber so few carriers. At 300 and 600 K so few carriers cross the gap that they aren't given.", "The values without an axis are for grains of all orientations side by side. It can conduct under 5% as well along c as it does at best, so the coefficient there is of little use.", "The highest power factor is sought among the dopings of 10¹⁷ to 10²¹ per cm³ that give the coefficient the carriers' own sign, and leave the Fermi level within 0.5 eV of the gap. At 300, 600 and 900 K it is still rising at one of those limits. At 300 K its coefficient is under 100 μV/K in size, so the carriers' own conduction of heat would leave a poor thermoelectric.", "The remaining notes are on the crystal's structure and ground state.", "Learned potentials relaxed some other structures of this formula and put them higher, and DFT didn't calculate them, so one may still be lower."]}, "run_times": {"this_property": ["r²SCAN+SOC single point with band energies, 4 runs (8 atoms, 64 k-points): from 11 s (bands at 40 k-points) to 23 s (bands at 163 k-points) on 16 vCPUs, summing to 66 s.", "r²SCAN+SOC single point with band energies, 2 runs (8 atoms, 64 k-points): 13 s (bands at 3 k-points) and 21 s (bands at 12 k-points) on 4 vCPUs (AMD EPYC).", "Gaussian-process model of a hybrid's correction to the bands, 3 runs: 1 s each on 4 vCPUs (Intel Xeon), summing to 3 s.", "HSE06+SOC single point with band energies, 2 runs (8 atoms, 75 k-points, light settings): 85 s (bands at 12 k-points) and 2.0 min (bands at 18 k-points) on 16 vCPUs (AMD EPYC).", "BoltzTraP2, band interpolation and Boltzmann transport, 3 runs (8 atoms, 7 bands): from 16 s (217 irreducible k-points) to 22 s (335 irreducible k-points) on 4 vCPUs (Intel Xeon), summing to 55 s.", "BoltzTraP2, band interpolation and search for valleys (8 atoms, 7 bands, 178 irreducible k-points): 5 s on 4 vCPUs (Intel Xeon).", "Together these used 78 vCPU-minutes."]}}